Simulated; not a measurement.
{"formula": "Cs3Sb2I9", "space_group": "P6_3/mmc", "property": "relaxed structure and formation energy", "method": {"name": "r²SCAN+rVV10", "program": "our DFT code"}, "notes": ["A learned potential took the relaxation's first steps, and DFT finished it. No distortion of lower symmetry was looked for, except any that an order of spins or orbitals brings, so the crystal may be unstable against one.", "The values with spin–orbit coupling rest on a further run, with no atom moved. All the others leave it out. In our tests on six compounds, our DFT code and VASP differed by 0.01 eV per atom on average in the coupling's effect on the formation energy.", "The hull is built from a list of measured and predicted phases of these elements, in the same method. Most of those were relaxed by a learned potential and then loosely by DFT, which in a few left the potential's cell as it was.", "A label such as Cs1 counts that element's sites, in the structure's order.", "The formation energy is relative to bcc Cs, rhombohedral Sb and solid I₂.", "The gap of a halide in r²SCAN+rVV10 is typically 25 to 35% too narrow, by our tests.", "With spin–orbit coupling a gap in r²SCAN+rVV10 is usually too narrow, so it needn't be nearer the real one than the gap without."], "caution": "Some of these results are doubtful; see the notes after them.", "structure": {"cell": {"a": 8.324, "c": 20.872}, "sites": [["Cs", "2b", 0, 0, 0.25], ["Cs", "4f", "1/3", "2/3", 0.0791], ["Sb", "4f", "1/3", "2/3", 0.6559], ["I", "6h", 0.493, 0.986, 0.25], ["I", "12k", 0.1646, 0.3292, 0.5813]], "relaxed_in": "r²SCAN+rVV10", "before_relaxation": {"source": "a calculated one from the Materials Project", "space_group": "P6_3/mmc", "cell": {"a": 8.479, "c": 21.344}, "sites": [["Cs", "2b", 0, 0, 0.25], ["Cs", "4f", "1/3", "2/3", 0.0767], ["Sb", "4f", "1/3", "2/3", 0.6566], ["I", "6h", 0.4964, 0.9928, 0.25], ["I", "12k", 0.167, 0.334, 0.583]]}}, "values": {"formation_energy_eV_per_atom": -1.036, "energy_above_hull_meV_per_atom": 0, "cohesive_energy_eV_per_atom": 2.54, "band_gap_eV": 1.76, "gap_is_direct": false, "least_direct_gap_eV": 1.98, "density_g_per_cm3": 4.73, "volume_Å3_per_atom": 44.73, "magnetic_order": "none", "formation_energy_with_spin_orbit_eV_per_atom": -1.02, "band_gap_with_spin_orbit_eV": 1.66, "least_direct_gap_with_spin_orbit_eV": 1.85, "dimensions_of_bonding": 3, "is_polar": false, "nearest_neighbours_Å": {"Sb–I": 2.89, "Cs–I": 4.14}, "neighbours": {"Cs1": "12 I (6 at 4.16 and 6 at 4.25 Å) [CsI₁₂ anticuboctahedron]", "Cs2": "12 I (3 at 4.14, 6 at 4.16 and 3 at 4.25 Å) [CsI₁₂ cuboctahedron]", "Sb": "6 I (3 at 2.89 and 3 at 3.18 Å)", "I1": "2 Sb at 3.18 Å (76° apart) and 4 Cs (2 at 4.16 and 2 at 4.25 Å)", "I2": "1 Sb at 2.89 Å and 4 Cs (1 at 4.14, 2 at 4.16 and 1 at 4.25 Å)"}, "shortest_distances_of_other_pairs_Å": {"Sb–Sb": 3.93}, "lowest_mixture_of_other_formulas": [{"formula": "Cs2SbI5", "space_group": "I4mm", "share_of_atoms": 0.857, "formation_energy_eV_per_atom": -1.087, "structure_is_from": "Alexandria"}, {"formula": "SbI3", "space_group": "R-3", "share_of_atoms": 0.143, "formation_energy_eV_per_atom": -0.367, "structure_is_from": "the Materials Project"}], "energy_above_that_mixture_meV_per_atom": -51}, "measured": ["Measured on Cs3Sb2I9 (layered polymorph, P-3m1): band gap 1.95 eV (powder, UV-vis reflectance).", "Measured on Cs3Sb2I9 (phase not stated): band gap 2.0 eV.", "Measured on Cs3Sb2I9 (P-3m1): volume 45.73 Å³/atom (diffraction).", "Measured on Cs3Sb2I9 (P-3m1): volume 46.04 Å³/atom (diffraction)."], "notes_on_the_results": {"notes": ["Through its 6 I, Sb shares a face with 1 Sb. That count leaves out Cs.", "Another structure of this formula, one built by analogy with a form of Cs₃Bi₂I₉, in space group C2/c, is level with the crystal, and has nearly the same volume.", "The relaxed crystal is itself among the listed phases, one from the Materials Project, and the Materials Project or the COD lists a sample in its space group.", "No moments survive from a start with parallel spins.", "The band gap is indirect, from a point near k = (0.4, 0.2, 0) to Γ. The least direct gap lies at M. Here k is in the reciprocal axes of the conventional cell.", "Its band edges weren't searched for again with spin–orbit coupling, so its gap with that may be too wide."], "on_the_method": {"known_error": "On compounds with a large volume per atom in our tests, it missed measured formation enthalpies by 0.06 eV per atom and volumes by 1.7% on average. Its competing phases and elements may have used any of our builds. Put on one zero, their energies agreed within 0.13 meV per atom in nine of ten, but about one magnetic run in fifty ended in another state."}}, "run_times": {"relaxation_and_ground_state": ["Our DFT code, r²SCAN+rVV10 single point (28 atoms, 18 k-points, spin-polarised): 25 s on 16 vCPUs (AMD EPYC).", "Our DFT code, r²SCAN+rVV10 single point (28 atoms, 9 k-points): 15 s on 4 vCPUs (AMD EPYC).", "Our DFT code, r²SCAN+rVV10 relaxation, 2 runs (28 atoms): 17 s (50 k-points, 2 steps) and 28 s (18 k-points, 7 steps) on 16 vCPUs (AMD EPYC).", "Our DFT code, r²SCAN+rVV10 single point with band energies, 3 runs (28 atoms, 18 k-points): from 18 s (bands at 10 k-points) to 25 s (bands at 28 k-points) on 16 vCPUs (AMD EPYC), summing to 62 s.", "Our DFT code, r²SCAN+rVV10+SOC single point with band energies (28 atoms, 9 k-points, bands at 9 k-points): 39 s on 16 vCPUs (AMD EPYC).", "Together these used 47 vCPU-minutes."]}}